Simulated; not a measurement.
{"title": "On amorphous HfOF₂, one Hf atom takes 1 H in exchange for the surface's halide", "sort": "ligand exchange", "process": "A model of a step in thermal atomic layer etching. Materials and reagents are varied systematically, so this pair needn't be a known or workable etch.", "surface": "amorphous HfOF₂. The reacting atom is one of the top Hf atoms, chosen for its bonds to F. As prepared it has 6 F as neighbours, of which 1 F is terminal. But the starting surface here is a rebuilt form that a search found, 0.24 eV below the prepared one in r²SCAN+rVV10, in which the Hf atom has moved 2.1 Å and has 6 F and 1 O as neighbours.", "notation": "Each energy is that of its equation's right side less the left, so it's negative where energy is released. What isn't in square brackets is a gas.", "series": [{"series": "On fluorides and fluorinated surfaces, a metal atom takes 1 H in exchange for the surface's halide", "what_changes": "the surface", "here": "amorphous HfOF₂"}, {"series": "On amorphous HfOF₂, one Hf atom takes 1 of an anionic ligand in exchange for the surface's halide", "what_changes": "the ligand", "here": "H"}, {"series": "On amorphous HfOF₂, one Hf atom takes one H after another", "what_changes": "their number", "here": 1}], "method": {"slab": "The slab is the lowest of 16 melts that were quenched within about 25 ps by the learned potential PET-MAD with D3(BJ). Both its sides were relaxed in r²SCAN+rVV10 before its lowest atoms were held. For this record DFT relaxed all but the 36 held atoms of the slab's 104 (Hf₂₆O₂₆F₅₂), in a periodic cell of 11.80 by 11.80 Å at 90° (1.39 nm²) that is 32.5 Å high.", "dft": "Plane-wave PAW DFT in our DFT code, with a cutoff of 570 eV (around which the plane waves fade out), the Γ point alone, Gaussian smearing of 0.02 eV and a dipole correction. Each gas is one molecule in a box, at the same cutoff. Structures were converged on r²SCAN+rVV10's own forces, to 0.03 eV/Å unless a doubt says otherwise, by our optimiser, in which a learned potential only chooses the next point. Each energy is then a single point with a search for lower electronic states, magnetic ones included. The values in HSE06-D3(BJ), rev-vdW-DF2, RPBE and ωB97M-V are such single points on r²SCAN+rVV10's structures, and not those methods' own minima or saddles. RPBE has no dispersion term, so can put a state that dispersion binds, as it does a large adsorbed molecule, far too high.", "search": "Each changed surface was searched with the potential PET-MAD-S 1.6, learned from r²SCAN without spin, with D3(BJ) added, in 144 to 624 relaxations from random starts, short hot dynamics, ligands placed anew and hops of anions. Only forms in which every ligand is whole and bonded to the reacting atom, and no other metal atom has moved by over 1.6 Å, were counted. Those counts include a deeper search, from new starts and with more moves of anions, for the surface without its Hf atom and 4 F. The vacancy was also searched without the limit on moves, which gained 0.1 eV at most. More starts were then made from these states' forms and their relatives' (with other ligands, or more or fewer, on this slab or a like one), and most were first relaxed and ranked with a second learned potential. Such a start led DFT to the given form of [the starting surface] and [the surface with 1 H on its Hf atom and 1 F fewer]. This record's counts and times leave out that ranking, and the starts that weren't kept. Molecules' shapes and spins were searched with the learned potential OrbMol-v2. DFT relaxed the lowest one or few of each, and its own lowest is given. A lower form may exist."}, "known_errors": ["This sort missed our check against the temperatures at which chlorosilanes and TiCl₄ begin to etch fluoride powders, which tests only an order. Over 17 cases, the energy of an atom's whole removal from one flat face in r²SCAN+rVV10 put 28 of 38 like pairs (74%) in the measured order, where the mark was 75% and chance gives 50%. Those cases rest on seven slabs, and no other ligand or sort of surface was tested.", "A search with twice the effort and another seed led DFT to a form of one of the changed surfaces over 0.1 eV lower in 11 of 46 repeated cases (by up to 1.33 eV). Those repeats were made without any deeper search. On halides, slabs with 1.5 to 2.1 times the atoms changed 12 cases' energies by 0.076 eV on average (2.1% of their mean size), and by at most 0.22. VASP, on the same structures and where it found the same total moments, changed 26 cases' energies by 0.035 eV on average (1.3% of their mean size), and by at most 0.18. A finer k-mesh changed 24 cases' energies by 0.007 eV on average (0.2% of their mean size), and by at most 0.08.", "With two or more ligands on the atom, one search alone can miss a far lower form. ", "Molecules and crystals passed our check of the changes between like cases, against measured or tabulated enthalpies, which include the vibrations that these energies lack. r²SCAN+rVV10's mean errors, with their shares of the enthalpies' mean size, were 0.17 eV (5%) for 19 sublimations of halides, 0.10 eV (9%) for 13 gaseous dimers and adducts, 0.31 eV (33%) for 9 gas reactions that each exchange two to four F for Cl (half of it from InF₃ alone) and 0.33 eV (35%) for 4 reactions that form gaseous acetylacetonates. In the first two groups its values mostly lie above the enthalpies. On r²SCAN+rVV10's structures the four shares were 4, 8, 50 and 52% in HSE06-D3(BJ); 11, 10, 39 and 46% in rev-vdW-DF2; 43, 42, 41 and 53% in RPBE; 4, 5, 35 and 24% in ωB97M-V.", "Energies are electronic ones, extrapolated to no smearing, with no zero-point, thermal or entropy terms and no spin–orbit coupling. They hold for this slab and coverage, and the slab's size wasn't varied for this case.", "These are differences between minima. No barrier was calculated, nor any decomposition of the ligands, and each gas is the one written molecule, though some would condense or form larger ones."], "doubts": ["An amorphous surface has many unlike sites, and this is one site of one small model."], "values": [{"quantity": "energy to take up the last ligand from its acid", "definition": "[the starting surface] + H₂ → [the surface with 1 H on its Hf atom and 1 F fewer] + HF", "eV": {"r²SCAN+rVV10": 2.0, "HSE06-D3(BJ)": 1.69, "rev-vdW-DF2": 1.82, "ωB97M-V": 1.9}}, {"quantity": "energy for the atom to leave with its ligands", "definition": "[the surface with 1 H on its Hf atom and 1 F fewer] → [the surface without its Hf atom and 4 F] + HfHF₃", "eV": {"r²SCAN+rVV10": 3.35, "HSE06-D3(BJ)": 2.91, "rev-vdW-DF2": 2.51, "ωB97M-V": 3.38}}, {"quantity": "energy for the atom to leave as its plain halide", "definition": "[the starting surface] → [the surface without its Hf atom and 4 F] + HfF₄", "eV": {"r²SCAN+rVV10": 3.19, "HSE06-D3(BJ)": 2.64, "rev-vdW-DF2": 2.25, "ωB97M-V": 3.29}}, {"quantity": "energy of the whole removal from this site", "definition": "[the starting surface] + H₂ → [the surface without its Hf atom and 4 F] + HfHF₃ + HF", "eV": {"r²SCAN+rVV10": 5.35, "HSE06-D3(BJ)": 4.6, "rev-vdW-DF2": 4.33, "ωB97M-V": 5.29}}, {"quantity": "energy to take up the last ligand from another reagent", "definition": "[the starting surface] + SiH₄ → [the surface with 1 H on its Hf atom and 1 F fewer] + SiH₃F", "eV": {"r²SCAN+rVV10": 0.84, "HSE06-D3(BJ)": 0.69, "rev-vdW-DF2": 0.72, "ωB97M-V": 0.8}}, {"quantity": "energy of the whole removal from this site by that reagent", "definition": "[the starting surface] + SiH₄ → [the surface without its Hf atom and 4 F] + HfHF₃ + SiH₃F", "eV": {"r²SCAN+rVV10": 4.19, "HSE06-D3(BJ)": 3.6, "rev-vdW-DF2": 3.23, "ωB97M-V": 4.18}}], "notes": ["In the search for the surface with 1 H on its Hf atom and 1 F fewer, the learned potential met a form 0.34 eV below the given one, in which a ligand broke up or bonded to another atom than a metal's, and which DFT didn't calculate. That potential is unreliable where electrons pass to such a metal: it put a hydride on ZrF₄ 2.2 eV lower with its H moved to an F, which in r²SCAN+rVV10 is 2.7 eV higher."], "states": {"about": "All of these are r²SCAN+rVV10's, unless a key names another method. An atom's number is its place in the cell, and a bonded neighbour is any atom within about 1.3 times the sum of the covalent radii. A slab's gap and edges are those of the whole thin slab at its k-points, surface states and underside included, so they aren't the material's own. Where a molecule has no bound empty level, its LUMO is a state of its box. The dipole is the whole cell's, and is positive where its positive end is on top. Numbers differ from state to state. Positions are those of the reacting atom, its ligands and their bonded neighbours, or of the atoms around a vacancy, with the vacuum along +z.", "each": [{"state": "the starting surface", "formula": "Hf₂₆O₂₆F₅₂", "other_starts_relaxed_by_dft_lie_higher_by_eV": [0.24], "bonded_neighbours_Å": {"Hf59": "F48 1.88, F13 2.02, F25 2.12, F28 2.12, F46 2.13, F42 2.18, O89 2.20"}, "bonds_that_tie_it_to_the_surface_Å": {"Hf59": [2.02, 2.12, 2.12, 2.13, 2.18]}, "bader_charges_e": {"Hf59": 2.86}, "gap_eV": {"r²SCAN+rVV10": 4.99, "HSE06-D3(BJ)": 6.2}, "band_edges_from_the_vacuum_eV": {"r²SCAN+rVV10": {"highest_filled": -8.75, "lowest_empty": -3.75}, "HSE06-D3(BJ)": {"highest_filled": -9.54, "lowest_empty": -3.34}}, "dipole_e_Å": -0.16, "positions_Å": "F13 4.50 -0.51 15.27; F25 7.27 -3.07 15.65; F28 6.74 0.88 15.06; F42 4.94 -2.58 16.37; F46 8.11 -1.32 14.35; F48 6.92 -0.79 17.37; Hf59 6.40 -1.14 15.60; O89 5.67 -2.30 13.86"}, {"state": "the surface with 1 H on its Hf atom and 1 F fewer", "formula": "Hf₂₆HO₂₆F₅₁", "other_starts_relaxed_by_dft_lie_higher_by_eV": [0.5, 0.6, 0.64, 0.76], "bonded_neighbours_Å": {"Hf58": "F47 1.88, F13 2.04, F45 2.13, F28 2.14, F25 2.18, H104 1.98, O88 2.18"}, "bonds_that_tie_it_to_the_surface_Å": {"Hf58": [2.04, 2.13, 2.14, 2.18, 2.18]}, "ligands'_bonds_to_metal_atoms_Å": ["H: H104–Hf55 1.98, H104–Hf58 1.98"], "rise_from_its_starting_place_Å": -0.03, "bader_charges_e": {"Hf58": 2.77, "H104": -0.53}, "gap_eV": {"r²SCAN+rVV10": 4.92, "HSE06-D3(BJ)": 6.03}, "band_edges_from_the_vacuum_eV": {"r²SCAN+rVV10": {"highest_filled": -8.64, "lowest_empty": -3.72}, "HSE06-D3(BJ)": {"highest_filled": -9.33, "lowest_empty": -3.3}}, "dipole_e_Å": -0.12, "positions_Å": "F13 4.52 -0.56 15.31; F25 5.00 -2.66 16.33; F28 6.77 0.84 15.06; F45 8.17 -1.37 14.36; F47 7.04 -0.99 17.34; Hf55 7.58 -3.24 13.56; Hf58 6.43 -1.21 15.57; O88 5.67 -2.29 13.84; H104 7.19 -3.04 15.50"}, {"state": "H₂", "formula": "H₂", "bonded_neighbours_Å": {"H1": "H2 0.74"}, "bader_charges_e": {"H1": 0.0, "H2": 0.0}}, {"state": "HF", "formula": "HF", "bonded_neighbours_Å": {"H1": "F2 0.92"}, "bader_charges_e": {"H1": 0.72, "F2": -0.72}}, {"state": "the surface without its Hf atom and 4 F", "formula": "Hf₂₅O₂₆F₄₈", "other_starts_relaxed_by_dft_lie_higher_by_eV": [0.02, 0.18, 0.25, 0.31], "bonded_neighbours_Å": {"O84": "Hf52 2.00, Hf49 2.10, Hf50 2.25", "F23": "Hf49 1.91", "Hf52": "F45 1.90, F11 2.25, O84 2.00, O91 2.01, O81 2.18, O86 2.30", "F26": "Hf61 1.88", "Hf49": "F23 1.91, F5 2.12, O99 2.01, O85 2.07, O84 2.10, O98 2.19", "Hf61": "F26 1.88, F47 2.04, F34 2.06, F6 2.07, F33 2.09, F9 2.13, F17 2.20", "F44": "Hf70 1.89", "Hf54": "O81 2.01, O96 2.01, O99 2.02, O94 2.08, F24 2.04, F36 2.16"}, "gap_eV": {"r²SCAN+rVV10": 5.14, "HSE06-D3(BJ)": 6.32}, "dipole_e_Å": -0.27, "positions_Å": "F23 4.69 -2.60 16.43; F26 7.35 1.70 15.04; F44 -0.54 -2.48 16.90; Hf49 3.75 -2.59 14.77; Hf52 7.45 -3.10 13.52; Hf54 4.78 -5.40 12.50; Hf61 6.44 1.83 13.40; O84 5.61 -2.37 13.82"}, {"state": "HfHF₃", "formula": "HfHF₃", "bonded_neighbours_Å": {"Hf1": "H2 1.82, F5 1.88, F3 1.88, F4 1.88"}, "bader_charges_e": {"Hf1": 2.61, "H2": -0.53, "F3": -0.69, "F4": -0.69, "F5": -0.69}, "homo_lumo_gap_eV": {"r²SCAN+rVV10": 6.26, "HSE06-D3(BJ)": 7.25}, "positions_Å": "Hf1 8.22 8.26 8.28; H2 6.71 7.92 9.25; F3 9.05 6.61 7.97; F4 7.66 9.08 6.68; F5 9.29 9.41 9.32"}, {"state": "HfF₄", "formula": "HfF₄", "bonded_neighbours_Å": {"Hf1": "F5 1.89, F2 1.89, F4 1.89, F3 1.89"}, "bader_charges_e": {"Hf1": 2.78, "F5": -0.69}}, {"state": "SiH₄", "formula": "SiH₄", "bonded_neighbours_Å": {"Si1": "H2 1.48, H4 1.48, H3 1.48, H5 1.48"}, "bader_charges_e": {"Si1": 2.77, "H5": -0.69}}, {"state": "SiH₃F", "formula": "SiH₃F", "bonded_neighbours_Å": {"Si1": "H3 1.48, H2 1.48, H4 1.48, F5 1.60"}, "bader_charges_e": {"Si1": 2.96, "H4": -0.7, "F5": -0.87}}]}, "run_times": ["r²SCAN+rVV10 relaxation in our DFT code, with the learned potential PET-MAD choosing the steps, 19 runs (99 to 104 atoms): 48 to 323 s each on 16 vCPUs (AMD EPYC, AMD EPYC 9755, Intel Xeon, Intel Xeon 6975P-C).", "r²SCAN+rVV10 single point in our DFT code, with a search for lower electronic states, 19 runs (99 to 104 atoms): 113 to 453 s each on 16 vCPUs (AMD EPYC, AMD EPYC 9755, Intel Xeon).", "search for low forms with the learned potential PET-MAD and D3(BJ), 5 runs (99 to 104 atoms): 2,186 to 4,129 s each on 16 vCPUs (AMD EPYC).", "search for low forms with the learned potential PET-MAD and D3(BJ) (104 atoms): 1,740 s on 32 vCPUs (AMD EPYC).", "rev-vdW-DF2 single point in our DFT code, with a search for lower electronic states, 4 runs (99 to 104 atoms): 53 to 124 s each on 16 vCPUs (AMD EPYC, AMD EPYC 9755).", "RPBE single point in our DFT code, with a search for lower electronic states, 4 runs (99 to 104 atoms): 50 to 140 s each on 16 vCPUs (AMD EPYC, AMD EPYC 9755, Intel Xeon).", "HSE06-D3(BJ) single point in our DFT code, with a search for lower electronic states, 2 runs (104 atoms): 24 to 26 s each on one H100.", "ωB97M-V single point in our DFT code, with a search for lower electronic states, 2 runs (104 atoms): 55 to 67 s each on one H100.", "search for a molecule's low forms with the learned potential OrbMol-v2, 6 runs (2 to 5 atoms): 13 to 21 s each on 8 vCPUs (AMD EPYC, Intel Xeon).", "r²SCAN+rVV10 relaxation of a molecule in our DFT code, with the learned potential OrbMol-v2 choosing the steps, 6 runs (2 to 5 atoms): 10 to 37 s each on 16 vCPUs (AMD EPYC).", "r²SCAN+rVV10 single point of a molecule in our DFT code, with a search for lower electronic states, 6 runs (2 to 5 atoms): 32 to 98 s each on 8 vCPUs (AMD EPYC).", "rev-vdW-DF2 single point of a molecule in our DFT code, with a search for lower electronic states, 6 runs (2 to 5 atoms): 16 to 39 s each on 8 vCPUs (AMD EPYC).", "RPBE single point of a molecule in our DFT code, with a search for lower electronic states, 6 runs (2 to 5 atoms): 8 to 19 s each on 8 vCPUs (AMD EPYC).", "HSE06-D3(BJ) single point of a molecule in our DFT code, with a search for lower electronic states, 5 runs (2 to 5 atoms): 19 to 42 s each on 8 vCPUs (AMD EPYC).", "ωB97M-V single point of a molecule in our DFT code, with a search for lower electronic states, 4 runs (2 to 5 atoms): 66 to 215 s each on 8 vCPUs (AMD EPYC).", "HSE06-D3(BJ) single point in our DFT code, with a search for lower electronic states, 2 runs (99 atoms): 599 to 848 s each on 16 vCPUs (AMD EPYC, Intel Xeon).", "ωB97M-V single point in our DFT code, with a search for lower electronic states, 2 runs (99 atoms): 1,665 to 1,842 s each on 16 vCPUs (AMD EPYC).", "a run of our DFT code that needed more memory (5 atoms): 107 s on 8 vCPUs (AMD EPYC).", "ωB97M-V single point of a molecule in our DFT code, with a search for lower electronic states (5 atoms): 19 s on one H200.", "HSE06-D3(BJ) single point of a molecule in our DFT code, with a search for lower electronic states (5 atoms): 11 s on one H200.", "ωB97M-V single point of a molecule in our DFT code, with a search for lower electronic states (5 atoms): 17 s on one H100."]}